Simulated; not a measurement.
{"formula": "K3Na2HgF9", "space_group": "P-3m1", "property": "orbital make-up of the electronic states", "method": {"name": "r²SCAN, with Löwdin's projections of the states", "program": "our DFT code", "known_error": "In our tests on 61 crystals, our DFT code and VASP agreed within 0.05 eV on a centre and 1 point on a share nine times in ten, but another choice of orbitals often changes a share by 10 to 60% of itself, and typically moves a centre by 0.1 eV, or by 0.3 for an early metal's d and 0.7 for a metal's p."}, "notes": ["Our DFT code projects the states on free atoms' orbitals, made orthogonal by Löwdin's method, and our own script averages over energy, so counts and shares are approximate.", "A shell's centre is the mean energy of the middle 80% of its filled states, over all its element's atoms, and its marks are the means around their 10% and 90% points. Its count includes its share of the bonds, so a formally empty shell has one too.", "What a shell has below the lowest energy that is counted, as in the 2s bands of N, O and F, is left out, so its count can be short.", "Energies are from the valence-band top, and states are counted down to −12 eV, or −17 for K 3p and Hg 5d. A shell may have gaps between its marks, so its centre is a mean and needn't be a level. Weight in a distant band can pull a mark far out, and the centre too.", "The shares of the highest filled and the lowest empty state are means over any states that are degenerate with them. Those within 0.3 eV can differ, since a flatter band nearby can outweigh that state.", "The rest of the states lies in shells that aren't named, such as most elements' outer s, or in no orbital, as between the atoms. Most metals' empty p shells aren't projected on, so their neighbours' counts and shares take in part of that weight.", "These states are calculated without spin–orbit coupling, which would split Hg 5d, and could mix or swap the make-up of the band edges.", "The remaining notes are on the crystal's structure and ground state.", "r²SCAN can choose the wrong magnetic order, or give one to a crystal that really has none."], "caution": "The crystal's structure or ground state is in some doubt; see the notes after the results.", "structure": {"cell": {"a": 6.09, "c": 7.603}, "sites": [["K", "1a", 0, 0, 0], ["K", "2d", "1/3", "2/3", 0.2561], ["Na", "2d", "1/3", "2/3", 0.8348], ["Hg", "1b", 0, 0, 0.5], ["F", "3e", 0.5, 0, 0], ["F", "6i", 0.1573, 0.8427, 0.6655]], "relaxed_in": "r²SCAN", "starting_structure": "a calculated one from the Alexandria database"}, "values": {"filled_shells": {"K 3p": {"electrons_per_atom": 6.0, "centre_eV": -10.56, "lower_mark_eV": -10.7, "upper_mark_eV": -10.5}, "Hg 5d": {"electrons_per_atom": 9.3, "centre_eV": -6.4, "lower_mark_eV": -7.6, "upper_mark_eV": -2.5}, "F 2p": {"electrons_per_atom": 5.7, "centre_eV": -2.03, "lower_mark_eV": -4.5, "upper_mark_eV": -0.4}}, "shares_within_0.3_eV_of_the_valence_band_top_percent": {"F 2p": 99, "the rest": 1}, "shares_within_0.3_eV_of_the_conduction_band_bottom_percent": {"F 2p": 71, "Hg 5d": 27, "the rest": 2}, "shares_of_the_highest_filled_state_percent": {"F 2p": 99, "the rest": 1}, "shares_of_the_lowest_empty_state_percent": {"F 2p": 70, "Hg 5d": 27, "the rest": 3}, "other_spins_edge_below_the_valence_band_top_eV": 0.1, "other_spins_edge_above_the_conduction_band_bottom_eV": 4.59, "top_and_bottom_have_opposite_spins": false}, "ground_state": {"method": "r²SCAN", "program": "our DFT code", "energy_above_hull_meV_per_atom": 40, "magnetic_order": "ferromagnetic", "kind_of_order_is_decided_in_this_method": false}, "notes_on_the_results": {"notes": ["The highest energy at which K 3p holds most of the states is −10.43 eV, and the next band begins 2.60 eV above that.", "The remaining notes are on the crystal's structure and ground state.", "The magnetic order is undecided, since the lowest states are too close to rank with confidence.", "The Hg ions lie on a symmetry axis and, by a rough count from the net moment, may have their d level partly filled. Uniform strains that split it led to no clearly lower state, but no run started from a Jahn–Teller distortion that alternates from ion to ion. So r²SCAN could have missed a gap that needs such a distortion, or an order of the orbitals or charges.", "In r²SCAN, a gap as narrow as this crystal's is often half the real one, or less."]}, "run_times": {"this_property": ["Our DFT code, r²SCAN single point with density of states (15 atoms, 245 k-points, 968-point k-mesh for the density of states, spin-polarised): 60 s on 16 vCPUs (Intel Xeon)."]}}